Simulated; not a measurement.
{"formula": "InSb2S4I", "space_group": "C2/m", "property": "relaxed structure and formation energy", "method": {"name": "r²SCAN+rVV10", "program": "dft", "known_error": "On layered crystals in our tests, it missed measured formation enthalpies by 0.08 eV per atom and volumes by 1.9% on average. Its competing phases and elements may have used any of our builds. Put on one zero, their energies agreed within 0.13 meV per atom in nine of ten, but about one magnetic run in fifty ended in another state."}, "notes": ["The values with spin–orbit coupling rest on a further run, with no atom moved. All the others leave it out.", "The hull is built from a list of measured and predicted phases of these elements, in the same method. Most of those were relaxed by a learned potential and then loosely by DFT, which in a few left the potential's cell as it was.", "A label such as S1 counts that element's sites, in the structure's order.", "Our list of phases has no other structure of this formula, so none was compared.", "Without spin–orbit coupling, a narrow gap in r²SCAN+rVV10 of a compound of Sb, Te, Hg or Tl can be too wide as well as too narrow.", "With spin–orbit coupling a gap in r²SCAN+rVV10 is usually too narrow, so it needn't be nearer the real one than the gap without."], "values": {"formation_energy_eV_per_atom": -0.456, "energy_above_hull_meV_per_atom": 35, "cohesive_energy_eV_per_atom": 3.21, "band_gap_eV": 1.04, "gap_is_direct": false, "least_direct_gap_eV": 1.15, "density_g_per_cm3": 5.0, "volume_Å3_per_atom": 25.47, "magnetic_order": "none", "formation_energy_with_spin_orbit_eV_per_atom": -0.447, "band_gap_with_spin_orbit_eV": 0.92, "least_direct_gap_with_spin_orbit_eV": 1.01, "dimensions_of_bonding": 2, "is_polar": false, "nearest_neighbours_Å": {"Sb–S": 2.59, "In–S": 2.61, "Sb–I": 3.38}, "neighbours": {"In": "6 S (2 at 2.61 and 4 at 2.64 Å) [InS₆ octahedron, angles 86 to 94°]", "Sb": "5 S (1 at 2.59, 2 at 2.60 and 2 at 3.12 Å) and 2 I at 3.38 Å", "S1": "2 Sb at 2.60 Å and 1 In at 2.61 Å", "S2": "3 Sb (1 at 2.59 and 2 at 3.12 Å) and 2 In at 2.64 Å", "I": "4 Sb at 3.38 Å"}, "shortest_distances_of_other_pairs_Å": {"In–Sb": 3.81, "In–In": 3.85, "Sb–Sb": 3.85}, "lowest_mixture_of_other_formulas": [{"formula": "InSbS3", "space_group": "Pnma", "share_of_atoms": 0.625, "formation_energy_eV_per_atom": -0.557, "structure_is_from": "the Materials Project"}, {"formula": "SbSI", "space_group": "Pnma", "share_of_atoms": 0.375, "formation_energy_eV_per_atom": -0.379, "structure_is_from": "the Materials Project"}], "energy_above_that_mixture_meV_per_atom": 35}, "structure": {"cell": {"a": 12.59, "b": 3.851, "c": 9.307, "beta": 115.44}, "sites": [["In", "2a", 0, 0, 0], ["Sb", "4i", 0.217, 0, 0.7641], ["S", "4i", 0.1665, 0, 0.2903], ["S", "4i", 0.3781, 0, 0.0545], ["I", "2d", 0, 0.5, 0.5]], "relaxed_in": "r²SCAN+rVV10", "before_relaxation": {"source": "a calculated one, made by putting other elements into a structure from the Materials Project or the Crystallography Open Database and relaxing it with the learned potential PET-OMat", "space_group": "C2/m", "cell": {"a": 12.724, "b": 3.916, "c": 9.972, "beta": 117.87}, "sites": [["In", "2a", 0, 0, 0], ["Sb", "4i", 0.2078, 0, 0.7786], ["S", "4i", 0.1758, 0, 0.2708], ["S", "4i", 0.3801, 0, 0.0577], ["I", "2d", 0, 0.5, 0.5]]}}, "notes_on_the_results": {"notes": ["DFT reaches this structure both by itself and after a learned potential has taken the relaxation's first steps. No distortion of lower symmetry was looked for, except any that an order of spins or orbitals brings, so the crystal may be unstable against one.", "Through its 6 S, In shares edges with 2 In and 6 Sb, and corners with 4 Sb. Through its 5 S and 2 I, Sb shares faces with 2 Sb, edges with 3 In and 3 Sb, and corners with 2 In and 2 Sb.", "The strongest bonds, judged by their lengths, form layers, and the shortest contact between those is Sb–S at 3.12 Å.", "The formation energy is relative to fcc In, rhombohedral Sb, orthorhombic S₈ and solid I₂.", "No moments survive from a start with parallel spins.", "The band gap is indirect, from the zone-boundary point k = (1, 0, −0.5) to a point near k = (0.34, 0, −0.37). The least direct gap lies at a point near k = (0.38, 0, −0.39). Here k is in the reciprocal axes of the conventional cell."]}, "run_times": {"relaxation_and_ground_state": ["r²SCAN+rVV10 single point, 3 runs (8 atoms): from 5 s to 15 s (both of those: 48 k-points, spin-polarised) on 4 vCPUs, summing to 26 s.", "r²SCAN+rVV10 relaxation, 4 runs (8 atoms): from 7 s (30 k-points, 5 steps) to 95 s (225 k-points, 6 steps) on 4 vCPUs, summing to 2.2 min.", "r²SCAN+rVV10 single point with band energies, 3 runs (8 atoms, 54 k-points): from 6 s (bands at 22 k-points) to 77 s (bands at 107 k-points) on 4 vCPUs, summing to 94 s.", "r²SCAN+rVV10+SOC single point with band energies (8 atoms, 30 k-points, bands at 12 k-points): 3 s on one H100 GPU.", "r²SCAN+rVV10+SOC single point with band energies (8 atoms, 30 k-points, with a search for the band edges over many further k-points): 36 s on 4 vCPUs (Intel Xeon Platinum 8488C).", "Together these used 19 vCPU-minutes and 3 s of an H100."]}}